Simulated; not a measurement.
{"fragment": "cyclo[CH2CH2CH2CH2CH2CH]", "formula": "C6H11", "face": "Mo(111)", "about": "Part of a network of reactions for the thermal atomic layer deposition of Mo on itself. The slab was cut from the crystal at rev-vdW-DF2's lattice (a = 3.149 Å), and is 9.7 Å thick, with its lowest 50% of atoms held. In rev-vdW-DF2 its surface energy is 8% above that of the lowest face that was tried, (110). In rev-vdW-DF2's tests of this slab with Cl, CO and an adatom, a finer k-mesh than the energies' moved an energy of adsorption by up to 0.03 eV (1.5%), a wider cell (where the site was the same) by 0.010 eV (0.6%), and more held layers by 0.06 eV (3.7%), where the percentages are of those energies' mean size.", "method": "Plane-wave PAW DFT. rev-vdW-DF2 made the structures and vibrations, from starts that learned potentials proposed, and r²SCAN+rVV10, optB88-vdW and RPBE are single points on those structures. optB88-vdW is close kin to rev-vdW-DF2, so their agreement shows little, and RPBE has no dispersion, so it binds large fragments too weakly. A star marks what is adsorbed. Each fragment is alone in its cell on a clean face, where a film that grows is crowded and rough. Energies are electronic, with no zero-point energy unless they say so. The slab is Mo84, with its lowest 42 atoms held, in a cell of 1.20 nm² by 27.5 Å, with a dipole correction. Its k-mesh is 2×2 shifted for structures and 3×3 shifted for energies, which are extrapolated from a Gaussian smearing of 0.2 eV. Each energy had a search for lower electronic states. rev-vdW-DF2's also tested for a magnet, and the other methods have spin only where it found one. Free molecules and solids were relaxed in rev-vdW-DF2 too, in cells and meshes of their own, and each method has one cutoff for them and the slab. Atoms count as bonded within 1.22 times the sum of their covalent radii plus 0.1 Å, and hollows of different stacking aren't told apart. Wavenumbers are with the slab held still, so by the reduced mass the stretch of a bond to one of its atoms is too low, by up to about half where that atom is much the lighter.", "search": "The learned potential PET-MAD relaxed 112 starts, which were made by docking it at random sites. It then tried 96 changes to the lowest. Another learned potential relaxed 144 more starts. DFT relaxed 5 of the proposed structures.", "known_errors": ["Against 9 binding energies of H, O and small molecules on Ru, Rh and Ir, derived from measurements, the mean absolute error was 0.33 eV (29% of the mean size) in rev-vdW-DF2, 0.49 (43%) in r²SCAN+rVV10, 0.33 (29%) in optB88-vdW and 0.29 (25%) in RPBE. In rev-vdW-DF2, all of them were too strong. RPBE's error is mostly that of NH₃ and two alkanes, which it binds too weakly or not at all. In rev-vdW-DF2, 7 differences between them of over 0.2 eV (0.61 on average) were 25% off, and 100% had the right sign. So rev-vdW-DF2 missed our pass mark (0.2 eV and 25%, with differences under 50% off and 85% right in sign). Trends between faces are barely tested. No measured case had a halogen, a precursor or a large ligand, or was on Mo or a compound.", "A random 75 early fragments were searched again, about three times as hard and from another seed. In rev-vdW-DF2 that found a state over 0.1 eV lower (3% of a mean formation energy) in 6 of them, by at most 0.8 eV. The larger ones among them had had about 50 to 65 starts on PET-MAD, where later ones have 112."], "first_starts_that_became_something_else_on_PET-MAD": {"cyclo[CH2CH2CH2CH2CHCH]* + H*": 3}, "formation_energy_eV": {"reaction": "6 CH4(g) → cyclo[CH2CH2CH2CH2CH2CH]* + 6.5 H2(g)", "rev-vdW-DF2": 3.48, "r²SCAN+rVV10": 3.8, "optB88-vdW": 3.48, "RPBE": 5.51, "range": "2.03 eV, 50% of their mean size (0.32 eV without RPBE)", "signs": "agree"}, "in_rev-vdW-DF2": {"bonded": "C to 2 Mo; H to 1 Mo; C to 1 Mo (×2)", "bonds_to_the_slab_Å": {"C1–Mo(s)": [2.27, 2.61], "H2–Mo(s)": [2.14], "C3–Mo(s)": [2.68], "C15–Mo(s)": [2.69]}, "own_bonds_Å": {"C1–H2": 1.14, "C1–C3": 1.53, "C3–C6": 1.54, "C6–C9": 1.53, "C9–C12": 1.53, "C1–C15": 1.53, "C12–C15": 1.54}, "bader_charge_e": -0.52, "bader_charges_e": {"C1": -0.31, "C3": -0.03, "C6": 0.05, "C9": 0.05, "C12": 0.05, "C15": -0.02}, "work_function_eV": {"clean": 4.27, "with_it": 3.68}, "d_band_centre_of_the_bonded_atoms_when_clean_eV": -0.12, "largest_move_of_a_slab_atom_Å": 0.11, "wavenumbers_cm-1": "58 69 83 139 145 172 275 294 429 454 481 606 799 800 845 868 869 878 986 1002 1004 1048 1059 1061 1118 1177 1200 1219 1244 1245 1263 1278 1311 1326 1328 1426 1431 1438 1440 1452 2488 2654 2657 2770 2779 2907 2917 2921 2964 2965 2972", "poses_and_their_eV_above_it_on_the_structures_mesh": [["C to 2 Mo; H to 1 Mo; C to 1 Mo (×2)", 0.0], ["C to 2 Mo; H to 1 Mo (×3)", 0.09], ["C to 2 Mo; C to 1 Mo", 0.15], ["C to 2 Mo; C to 1 Mo; H to 1 Mo", 0.17], ["C to 1 Mo", 0.28]], "structure_Å": "C1 0.00 0.00 1.57; H2 -1.07 0.21 1.93; C3 0.85 1.10 2.22; H4 1.93 0.86 2.02; H5 0.60 2.10 1.80; C6 0.72 1.16 3.75; H7 1.37 1.95 4.16; H8 -0.32 1.44 4.00; C9 1.06 -0.20 4.38; H10 0.90 -0.17 5.47; H11 2.13 -0.41 4.22; C12 0.24 -1.33 3.76; H13 -0.83 -1.20 4.01; H14 0.55 -2.31 4.17; C15 0.38 -1.33 2.23; H16 -0.23 -2.17 1.80; H17 1.47 -1.52 2.02; Mo(s) 0.43 -0.08 -0.66; Mo(s) -2.08 0.41 0.06; Mo(s) 2.18 1.94 0.05; Mo(s) 1.31 -2.61 0.05"}, "run_times": ["a search for a fragment's poses with the learned potential PET-MAD (101 atoms): 586 s on 16 vCPUs (AMD EPYC).", "relaxations with a learned potential, and not DFT (101 atoms): 35 s on one shared H100.", "rev-vdW-DF2 relaxation of a slab, 6 runs (84 to 101 atoms): 71 to 760 s each on 16 vCPUs (Intel Xeon).", "rev-vdW-DF2 single point on a slab, with a search for lower electronic states, 4 runs (84 to 101 atoms): 73 to 1,097 s each on 16 vCPUs (AMD EPYC, Intel Xeon).", "r²SCAN+rVV10 single point on a slab, with a search for lower electronic states, 2 runs (84 to 101 atoms): 220 to 361 s each on 16 vCPUs (AMD EPYC, Intel Xeon).", "optB88-vdW single point on a slab, with a search for lower electronic states, 2 runs (84 to 101 atoms): 70 to 92 s each on 16 vCPUs (AMD EPYC).", "RPBE single point on a slab, with a search for lower electronic states, 2 runs (84 to 101 atoms): 80 to 218 s each on 16 vCPUs (AMD EPYC, Intel Xeon).", "rev-vdW-DF2 force constants of an adsorbate by finite differences in the DFT code, 3 runs (101 atoms): 1,092 to 2,486 s each on 16 vCPUs (AMD EPYC, Intel Xeon)."]}